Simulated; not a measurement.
{"formula": "Ca3Ga5Al6", "space_group": "Pmmn", "property": "orbital make-up of the electronic states", "method": {"name": "r²SCAN, with Löwdin's projections of the states", "program": "our DFT code", "known_error": "In our tests on 61 crystals, our DFT code and VASP agreed within 0.05 eV on a centre and 1 point on a share nine times in ten, but another choice of orbitals often changes a share by 10 to 60% of itself, and typically moves a centre by 0.1 eV, or by 0.3 for an early metal's d and 0.7 for a metal's p."}, "notes": ["Our DFT code projects the states on free atoms' orbitals, made orthogonal by Löwdin's method, and our own script averages over energy, so counts and shares are approximate.", "A shell's centre is the mean energy of the middle 80% of its filled states, over all its element's atoms, and its marks are the means around their 10% and 90% points. Its count includes its share of the bonds, so a formally empty shell has one too.", "Energies are from the Fermi level, and states are counted down to −17 eV. A shell may have gaps between its marks, so its centre is a mean and needn't be a level. Weight in a distant band can pull a mark far out, and the centre too.", "Densities of states are of both spins, and are converged to about 5%, except beside narrow peaks and in dips. Those at the Fermi level are averaged over about 0.1 eV, so beside a steep edge they take in its tail.", "The rest of the states lies in shells that aren't named, such as most elements' outer s, or in no orbital, as between the atoms. Most metals' empty p shells aren't projected on, so their neighbours' counts and shares take in part of that weight.", "The empty d shell of Ca is projected on for the shares, and not for the counts.", "The d shell of Ca is wide enough to take in part of the neighbours' states, so its weight at the Fermi level can be too high."], "caution": "The crystal's structure or ground state is in some doubt; see the notes after the results.", "structure": {"origin_choice": 2, "cell": {"a": 4.126, "b": 12.468, "c": 11.112}, "sites": [["Ca", "2a", 0.25, 0.25, 0.2448], ["Ca", "4e", 0.25, 0.5928, 0.2479], ["Ga", "2a", 0.25, 0.25, 0.6419], ["Ga", "4e", 0.25, 0.1135, 0.982], ["Ga", "4e", 0.25, 0.5786, 0.6477], ["Al", "2b", 0.25, 0.75, 0.0096], ["Al", "2b", 0.25, 0.75, 0.5086], ["Al", "4e", 0.25, 0.0843, 0.4964], ["Al", "4e", 0.25, 0.5733, 0.8756]], "relaxed_in": "r²SCAN", "starting_structure": "a calculated one from the Alexandria database"}, "values": {"filled_shells": {"Ga 4s": {"electrons_per_atom": 1.2, "centre_eV": -6.4, "lower_mark_eV": -9.4, "upper_mark_eV": -1.8}, "Ga 4p": {"electrons_per_atom": 2.5, "centre_eV": -2.9, "lower_mark_eV": -6.7, "upper_mark_eV": -0.6}, "Al 3p": {"electrons_per_atom": 2.2, "centre_eV": -3.7, "lower_mark_eV": -8.3, "upper_mark_eV": -0.8}}, "states_at_the_fermi_level_per_eV_per_atom": 0.26, "mean_states_per_eV_per_atom_in_ranges_from_the_fermi_level": {"−1.5 to 0 eV": 0.36, "−0.3 to 0 eV": 0.31, "0 to 0.3 eV": 0.25, "0 to 1.5 eV": 0.33}, "shares_at_the_fermi_level_percent": {"Ga 4p": 35, "Al 3p": 29, "Ca 3d": 20, "Ga 4s": 5, "the rest": 11}, "states_at_the_fermi_level_per_eV_per_atom_of_its_element": {"Ca 3d": 0.24, "Ga 4s": 0.04, "Ga 4p": 0.26, "Al 3p": 0.18}}, "ground_state": {"method": "r²SCAN", "program": "our DFT code", "energy_above_hull_meV_per_atom": 56, "magnetic_order": "none"}, "notes_on_the_results": {"notes": ["Within 1.5 eV of the Fermi level the density of states, per eV and atom and averaged over about 0.1 eV, is highest (0.48) at the lower end of that range. Within 1.5 eV of the Fermi level it is lowest (0.24) at +0.30 eV.", "The remaining notes are on the crystal's structure and ground state.", "The crystal's relaxation moved far from the starting structure."]}, "run_times": {"this_property": ["Our DFT code, r²SCAN single point with density of states, 2 runs (28 atoms, 108 k-points, 576-point k-mesh for the density of states): 69 to 88 s each on 16 vCPUs (AMD EPYC).", "Of these, the runs added for the analysis of the shells (methods run: r²SCAN) used 18 vCPU-minutes.", "Of these, the runs added for the analysis of the Fermi level (methods run: r²SCAN) used 23 vCPU-minutes.", "A calculation may also rest on runs that weren't added for it."]}}